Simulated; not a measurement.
{"formula": "Tl6MgBr8", "space_group": "Fm-3m", "property": "refractive index and optical absorption", "method": {"name": "r²SCAN+rVV10 by independent particles, moved to HSE06's gap, without excitons, local fields, phonons or spin–orbit coupling", "program": "dft", "known_error": "In our tests on 54 crystals with direct gaps over 1.2 eV, it missed the refractive index measured below the gap by 3% on average, while Abbe numbers were about a quarter too high, and absorption near the edge was often only half the measured."}, "notes": ["The onsets share the error of HSE06's gap. In our tests on ten halides of Tl or Pb, HSE06 without spin–orbit coupling missed the measured gap by 0.3 eV on average, either way.", "In our tests on five halides of Tl or Pb, HSE06's gap with the coupling was 0.4 to 1.0 eV narrower than the measured one.", "The remaining notes are on the crystal's structure and ground state.", "Without spin–orbit coupling, the gap in r²SCAN+rVV10 of a halide of Tl or Pb is typically about 10% too narrow.", "With spin–orbit coupling a gap in r²SCAN+rVV10 is usually too narrow, so it needn't be nearer the real one than the gap without."], "caution": "Some of these results are doubtful; see the notes after them.", "values": {"refractive_index_at_long_wavelengths": 2.06, "electronic_permittivity": 4.24, "refractive_index_at_589_nm": 2.16, "abbe_number": 14, "onset_of_direct_absorption_at_1_per_μm_eV": 3.12, "onset_above_band_gap_eV": 0.11, "onset_of_direct_absorption_at_10_per_μm_eV": 3.87, "direct_absorption_at_589_nm_per_μm": 0, "efficiency_of_an_ideal_solar_cell_0.5_μm_thick_by_direct_absorption_percent": 3.3}, "structure": {"cell": {"a": 13.055}, "sites": [["Tl", "24d", 0, 0.25, 0.25], ["Mg", "4a", 0, 0, 0], ["Br", "8c", 0.25, 0.25, 0.25], ["Br", "24e", 0.2083, 0, 0]], "relaxed_in": "r²SCAN+rVV10", "starting_structure": "a calculated one, made by putting other elements into a structure from the Materials Project or the Crystallography Open Database and relaxing it with the learned potential PET-OMat"}, "ground_state": {"method": "r²SCAN+rVV10", "program": "dft", "energy_above_hull_meV_per_atom": 56, "magnetic_order": "none"}, "notes_on_the_results": {"notes": ["Every transition is moved up by 0.41 eV, which makes the least direct gap 3.01 eV, as in HSE06. That is also its band gap.", "The transition across r²SCAN+rVV10's least direct gap, at Γ, is allowed: its Kane energy 2|p|²/m is 2.40 eV, as a mean over polarisations. That is summed over the 3 transitions within about 0.03 eV of the lowest.", "Up to 10 eV, the mean ε₂, smoothed by 0.1 eV, has peaks of 8.8 at 5.6 eV and 3.3 at 8.7 eV.", "Sunlight (AM1.5G) offers 1.8 mA/cm² above the band gap of 3.01 eV, of which a film 500 nm thick on a mirror, with no reflection at its front, absorbs 1.3. With only the radiative loss of a perfect absorber with that gap, a film's efficiency would be 3.3%.", "Spin–orbit coupling, which is left out, narrows the least direct gap by 0.26 eV, and may move the onsets by as much."]}, "run_times": {"this_property": ["HSE06 single point with band energies (15 atoms, 16 k-points, bands at 2 k-points): 10 s on 16 vCPUs (AMD EPYC).", "r²SCAN+rVV10 single point with independent-particle optics (15 atoms, 3×3×3 k-mesh, 166 bands, k·p interpolation between the k-points): 53 s on 4 vCPUs (Intel Xeon).", "r²SCAN+rVV10 single point with independent-particle optics (15 atoms, 3×3×3 k-mesh, 1 k-point for the optics, 38 empty bands): 36 s on 4 vCPUs (Intel Xeon).", "Together these used 8.6 vCPU-minutes."]}}